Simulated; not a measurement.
{"formula": "CoMnPa2O8", "space_group": "I-4", "property": "relaxed structure and formation energy", "method": {"name": "r²SCAN+U (U = 2.3 eV on Co and 1.7 eV on Mn)", "program": "dft", "known_error": "On oxides and halides with a U in our tests, it missed measured formation enthalpies by 0.03 eV per atom and volumes by 1% on average."}, "notes": ["A learned potential took the relaxation's first steps, and DFT finished it. No distortion of lower symmetry was looked for, except any that an order of spins or orbitals brings, so the crystal may be unstable against one.", "The values with spin–orbit coupling rest on a further run, with no atom moved and the spins started along c. All the others leave it out. With Pa to Cm we haven't tested the coupling's effect on the formation energy against measurement, and it can differ much between functionals and between programs.", "The hull is built from a list of measured and predicted phases of these elements, in the same method. Most of those were relaxed by a learned potential and then loosely by DFT, which in a few left the potential's cell as it was.", "The energies of the metals with a U, and of O₂, F₂ and Cl₂, each have a shift that is fitted to measured formation enthalpies.", "A label such as Pa1 counts that element's sites, in the structure's order.", "Our list of phases has no other structure of this formula, so none was compared.", "Few compounds of Pa have been made, so a missing competing phase is likelier than usual.", "Protactinium has no stable isotope, so this crystal is radioactive.", "In our tests on oxides, the gap in r²SCAN with a U missed measured ones by 0.5 eV on average, and was about as often too wide as too narrow.", "With spin–orbit coupling a gap in r²SCAN+U is usually too narrow, so it needn't be nearer the real one than the gap without.", "r²SCAN+U can choose the wrong magnetic order, or give one to a crystal that really has none."], "caution": "Some of these results are doubtful; see the notes after them.", "structure": {"cell": {"a": 5.179, "c": 10.896}, "sites": [["Co", "2a", 0, 0, 0], ["Mn", "2c", 0, 0.5, 0.25], ["Pa", "2b", 0, 0, 0.5], ["Pa", "2d", 0, 0.5, 0.75], ["O", "8g", 0.1737, 0.2193, 0.3257], ["O", "8g", 0.1762, 0.7273, 0.9226]], "relaxed_in": "r²SCAN+U (U = 2.3 eV on Co and 1.7 eV on Mn)", "before_relaxation": {"source": "a calculated one from the Alexandria database", "space_group": "I-4", "cell": {"a": 5.223, "c": 10.97}, "sites": [["Co", "2a", 0, 0, 0], ["Mn", "2c", 0, 0.5, 0.25], ["Pa", "2b", 0, 0, 0.5], ["Pa", "2d", 0, 0.5, 0.75], ["O", "8g", 0.1748, 0.2151, 0.3256], ["O", "8g", 0.177, 0.7278, 0.9234]]}}, "values": {"formation_energy_eV_per_atom": -2.892, "energy_above_hull_meV_per_atom": 113, "band_gap_eV": 0.89, "gap_is_direct": false, "least_direct_gap_eV": 1.05, "density_g_per_cm3": 8.0, "volume_Å3_per_atom": 12.18, "magnetic_order": "ferrimagnetic", "kind_of_order_is_decided_in_this_method": true, "net_moment_μB_per_formula_unit": 0.0, "formation_energy_with_spin_orbit_eV_per_atom": -2.909, "band_gap_with_spin_orbit_eV": 0.75, "dimensions_of_bonding": 3, "is_polar": false, "nearest_neighbours_Å": {"Co–O": 1.88, "Mn–O": 1.9, "Pa–O": 2.2}, "neighbours": {"Co": "4 O at 1.88 Å [CoO₄ tetrahedron, angles 102 to 127°]", "Mn": "4 O at 1.90 Å [MnO₄, with angles of 101 and 129°]", "Pa1": "8 O (4 at 2.22 and 4 at 2.39 Å) [PaO₈ triangular dodecahedron]", "Pa2": "8 O (4 at 2.20 and 4 at 2.40 Å) [PaO₈ triangular dodecahedron]", "O1": "1 Mn at 1.90 Å and 2 Pa at 2.20 and 2.39 Å", "O2": "1 Co at 1.88 Å and 2 Pa at 2.22 and 2.40 Å"}, "shortest_distances_of_other_pairs_Å": {"Co–Pa": 3.66, "Mn–Pa": 3.66, "Co–Mn": 3.76, "Pa–Pa": 3.76}, "lowest_mixture_of_other_formulas": [{"formula": "Pa2O5", "space_group": "R-3m", "share_of_atoms": 0.583, "formation_energy_eV_per_atom": -3.954, "structure_is_from": "our own calculations"}, {"formula": "CoMnO3", "space_group": "R-3", "share_of_atoms": 0.417, "formation_energy_eV_per_atom": -1.678, "structure_is_from": "the Materials Project"}], "energy_above_that_mixture_meV_per_atom": 113}, "notes_on_the_results": {"notes": ["Through its 4 O, Co shares corners with 8 Pa. Through its 4 O, Mn shares corners with 8 Pa. Through its 8 O, each Pa shares edges with 4 Pa, and corners with 4 Co and 4 Mn.", "The formation energy is relative to Co's fitted energy, Mn's fitted energy, tetragonal Pa and O₂'s fitted energy.", "Occupations of the d shells' natural orbitals, out of 1 for each spin, with U = 2.3 eV on Co and 1.7 eV on Mn: Co, majority 1.00, 0.99 × 4 and minority 0.99, 0.36, 0.21, 0.18 × 2; Mn, majority 0.99 × 2, 0.98 × 2, 0.44 and minority 0.22, 0.12 × 2, 0.09, 0.07.", "The electrons with a U may settle in several states, and this is the lowest that a search found in this cell.", "The band gap is indirect, from the zone-boundary point k = (0.5, 0.5, 0.5) to Γ. Both edges of the gap belong to the spin of the negative moments. The least direct gap within one spin lies at the zone-boundary point k = (0.5, 0.5, 0.5). Here k is in the reciprocal axes of the conventional cell."]}, "run_times": {"relaxation_and_ground_state": ["The learned potential PET-OMat, first guess at the structure, which DFT may not use (12 atoms): 8 s on 4 vCPUs (AMD EPYC).", "r²SCAN+U single point, 12 runs (12 atoms, spin-polarised): from 10 s (32 k-points, light settings) to 51 s (256 k-points) on 4 vCPUs (AMD EPYC), summing to 5.1 min.", "r²SCAN+U single point, 5 runs (spin-polarised, light settings): from 31 s (24 atoms, 64 k-points) to 90 s (48 atoms, 32 k-points) on 16 vCPUs (AMD EPYC), summing to 3.9 min.", "r²SCAN+U search for the lowest filling of the orbitals, 3 runs (12 atoms, 16 k-points, spin-polarised, light settings): 8 to 24 s each on 4 vCPUs (AMD EPYC), summing to 56 s.", "r²SCAN+U relaxation, 4 runs (12 atoms, spin-polarised): from 26 s (128 k-points, 2 steps) to 45 s (75 k-points, 7 steps) on 16 vCPUs (AMD EPYC), summing to 2.4 min.", "r²SCAN+U single point with band energies, 2 runs (12 atoms, 245 k-points, spin-polarised): 20 s (bands at 31 k-points) and 23 s (bands at 145 k-points) on 16 vCPUs (AMD EPYC).", "r²SCAN+U single point with band energies (12 atoms, 75 k-points, bands at 16 k-points, spin-polarised): 23 s on 4 vCPUs (AMD EPYC).", "r²SCAN+U+SOC single point with band energies, 2 runs (12 atoms, 75 k-points): 42 s (bands at 16 k-points) and 82 s (with a search for the band edges over many further k-points) on 16 vCPUs (AMD EPYC).", "Together these used 2.8 vCPU-hours."]}}